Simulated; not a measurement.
{"film": "amorphous InGaZnO₄ (cooled at 270 K/ps)", "defect": "one added H", "series": "Added H atoms in amorphous InGaZnO₄ (cooled at 270 K/ps), from site to site", "method": "Plane-wave PAW DFT in our DFT code, at the one k-point (¼, ¼, ¼) and at the film's own fixed lattice. r²SCAN found the structures, with the middle of a smooth cutoff at 330 eV in the searches and then at 540 eV. HSE06, DD-PBE0 and HISS are single points at those structures, at 510 eV. DD-PBE0 has 1/ε∞ = 0.279 of exact exchange, by the film's calculated ε∞, and HISS is a double range-separated hybrid. An even number of electrons was relaxed without spin, and then tested for a lower magnetic state in r²SCAN, but in the hybrids only at saddles with a narrow gap. \"HSE06, relaxed\" is no single point, but has each structure converged again in HSE06. At each charge DFT relaxed starting structures about the site, and for a full shell that stayed there a learned potential proposed more. The lowest form at the site was taken, which needn't be the lowest in the cell. Where hops were searched, it then settled, step by step, into any lower minimum that it reaches with its electrons kept, either over less than 0.2 eV or, if that minimum is no hop away, by a way no higher than its lowest hop. Values are for the settled form unless they say otherwise. H was searched throughout one sphere, of radius 3.5 Å about an O, so its forms lie at different places. At +1 it's a hydroxyl. At −1 it was searched as H⁻ on metal, and separately as a hydroxyl beside two electrons that metals trap within 4.2 Å of the H, and a level takes the lower of those in each method unless it says otherwise. That second search mostly began by drawing two metals together as the O between them made way. It had no learned potential, hops or settling, so how fast its form arises is unknown, and charge 0 wasn't started from it. A formation energy has the Fermi level at the conduction edge, counts O from ½O₂ and H from ½H₂ at rest, and has Kumagai and Oba's correction for a charge's images. A level (q/q′) is the Fermi level at which those charges tie. Levels are counted from the same method's conduction edge in the perfect cell, with its atoms at rest, so a negative one is in the gap and a positive one in the band. That edge is at Γ, from a 2×2×2 mesh. Electrons that spread over more than a quarter of the atoms are the band's, and give no value. Atoms' shares and charges, lengths and harmonic wavenumbers are r²SCAN's. A free energy adds the ideal gas and three modes for each atom that comes or goes, and no other change in the film's vibrations or edges. To see whether the glass itself had relaxed, each full shell's form was undone, with any missing O put back in the best of up to 25 holes. A form one hop away wasn't, and may include such a gain. It's the end of one of the lowest few hops, and others may end lower. In, Ga and Zn count as bonded to O within 2.65, 2.35 and 2.5 Å, and to H within 2.45, 2.2 and 2.25. A bond to O is broken or made if it passes that by 0.15 Å on both sides. Coordinates are in Å from the O, the vacant site, the H or the middle of two H.", "film's_making": "The film is modelled by 8 cubic, periodic and stoichiometric cells of 168 atoms, with no surface and no hydrogen of their own. A learned potential cooled each from a melt, at 270 K/ps from 1,900 to 700 K, at no pressure. r²SCAN relaxed the cells to zero pressure, though a cube keeps a shear stress of about 1 GPa, and aged them: it put a vacancy (neutral, and +2) or a proton at each O, or a hydride beside each metal atom, relaxed, undid that and relaxed again, and kept any form that was over 0.04 eV lower with no O–O or metal–metal bond. A wider search can still find lower ones. A sputtered or ALD film isn't made so, and its structure may differ.", "known_errors": "At 34 sites r²SCAN's search was repeated with twice the effort and another seed. Of their 60 forms, 49 kept their energy within 0.05 eV. Seven came out lower, by up to 0.4 eV (about 30% of r²SCAN's gap), and four higher, by up to 0.75. Forms in five compositions were relaxed again in cells eight times as large, in r²SCAN at the lower cutoff and with no new search. Some bare vacancies then gave their electrons to the band, and fell by 0.4 to 1.5 eV (30% of r²SCAN's gap or more), so the small cell can hold forms that a film wouldn't. They were all three neutral ones whose filled level lay within 0.3 eV of the conduction edge, three of 13 from there to 0.7, and seven of nine at +1 within 0.6, but none of 13 deeper forms. With electrons kept at the defect, 39 levels moved by 0.05 eV (root mean square; 4% of that gap), and 81 formation energies by 0.06, but 20 others, in which more than five atoms move over 0.5 Å, by 0.18 (15%). At the same structures, 16 r²SCAN levels differed in VASP by 0.04 eV, and 40 formation energies by 0.07 (root mean squares; 3 and 5% of the gap). From each method's conduction edge, 29 levels lay on average 0.57 eV higher in r²SCAN than in the RPA with G₀W₀'s edge, and 0.40 higher in HSE06 (19 and 14% of G₀W₀'s gap). DD-PBE0's and HISS's differed from the RPA's by 2 and 5% of it (root mean squares), though their gaps are 17% wider. Those tests were made before the hydroxyl was searched at −1. With about twice the starts its energy stayed within 0.05 eV at 17 of 24 sites, fell at six, by up to 0.3 eV (about 25% of r²SCAN's gap), and rose at one, by 0.4. A site then also starts from the whole cell's other minima, which lowered about one in eight, by a median of 0.3 eV and up to 1.2. Others may be missed by as much. In cells eight times as large, 20 forms with two electrons trapped beside one H were relaxed again too. Five of the nine whose filled level lay over r²SCAN's conduction edge or within 0.3 eV of it gave them to the band, but none of 11 deeper ones. With their electrons kept, their levels moved by 0.05 eV (root mean square; 3% of r²SCAN's gap). With the hydroxyl, 13 r²SCAN levels differed in VASP by 0.02 eV (2% of the gap), and 11 lay on average 0.57 eV over the RPA's, HSE06's 0.36 over, DD-PBE0's 0.04 under and HISS's 0.06 over (19, 12, 1 and 2% of G₀W₀'s gap). The correction for images puts its whole charge at the H, which by a model of two point charges lowers its level by about 0.02 eV.", "lab_check": "We found no measured thermodynamic level or formation energy of this defect in an amorphous film, so those and their trends with composition are unchecked. r²SCAN and HSE06 make H a shallow donor in crystalline ZnO, In₂O₃ and β-Ga₂O₃, as H or muonium is observed to be, while DD-PBE0 and HISS put its (+1/−1) level 0.3 eV under β-Ga₂O₃'s conduction edge. In dense amorphous InGaZnO₄ each method makes the lowest H⁺ stabler than the lowest H⁻ up to the conduction edge, in all eight cells, and in HSE06 no neutral atom was stable at any of 58 sites, as measured carriers and muons imply. A hydroxyl beside two trapped electrons, which was searched after that check, is stabler than the cell's lowest H⁺ at the edge in one of them in DD-PBE0 and HISS, and in none in r²SCAN or HSE06. With no bar set, H⁻'s filled level there (at the 50 or so sites where it stood out from the valence band) was on average 27% shallower in HSE06 than a measured state that grows with H but may be OH's, and 3 to 6% deeper in HISS and DD-PBE0. Five of hydrogen's harmonic wavenumbers in crystalline ZnO and In₂O₃ were 5.3% from measured ones in r²SCAN (root mean square, with the stretches' anharmonicity taken out), which just misses our bar of 5%. HSE06's gap of amorphous InGaZnO₄ is 21% under measured ones, and DD-PBE0's and HISS's are 8 to 9% over.", "cell": {"atoms": "In24 Ga24 Zn24 O96", "side_Å": 12.96, "film's_density_g/cm³": 5.75}, "site": "cell 8, site 125, an O that was chosen at random, apart from its cell's others", "cell's_gap_eV": {"r²SCAN": 1.33, "HSE06": 2.42, "DD-PBE0": 3.39, "HISS": 3.34, "HSE06, relaxed": 2.45}, "calculated_static_permittivity_in_the_correction": 12.3, "charges": [{"charge": "+1", "starting_structures": "57, of which 9 went to another place or bonding", "hydrogen_is": "a hydroxyl", "hydrogen": [{"nearest_O_Å": 1.001, "next_O_Å": 1.74, "between_those_O_Å": 2.71, "nearest_O's_metals": "Ga at 1.88 Å (4 O), In at 2.24 Å (6 O), Zn at 2.25 Å (5 O)", "Bader_charge_e": 0.63}], "from_the_chosen_site_Å": 3.13, "film's_change": {"furthest_move": "O by 0.26 Å"}, "atoms_within_3.5_Å_xyz": "H 0.00 0.00 0.00; O -0.38 -0.21 -0.90; O 1.08 0.55 1.25; Ga 1.06 -0.92 -1.87; Ga 2.24 -0.88 1.20; Zn -1.77 1.47 -1.47; O 2.27 -1.41 -0.63; In -2.20 -1.51 -0.75; O -1.50 -2.11 1.09; Zn 2.34 1.92 0.24; O -3.06 0.42 -0.31; In 0.14 1.82 2.69; O 1.53 2.74 -1.45", "H's_wavenumbers_cm⁻¹": [3052, 1219, 897], "formation_energy_eV": {"r²SCAN": -0.82, "HSE06": -0.64, "DD-PBE0": -0.23, "HISS": -0.28, "HSE06, relaxed": -0.6}, "of_which_the_images'_correction_in_r²SCAN_eV": 0.12, "to_add_for_a_free_energy_eV": {"for its H, against 0.05 bar of H₂": {"100 °C": 0.44, "250 °C": 0.56}}}, {"charge": "0", "searched_without": "any start from the hydroxyl beside trapped electrons, which with one electron may be a form too, and the lowest", "starting_structures": "2, of which 1 trapped their charge elsewhere in the film and 1 gave electrons to the conduction band", "no_form": "r²SCAN found none here, and the hybrids weren't tried."}, {"charge": "−1", "searched_as": "H⁻ on metal", "starting_structures": "45, of which 4 went to another place or bonding and 8 gave electrons to the conduction band", "hydrogen_is": "H on metal", "hydrogen": [{"nearest_O_Å": 2.535, "its_metals": "Zn at 1.67 Å (3 O), In at 1.84 Å (5 O)", "Bader_charge_e": -0.42}], "from_the_chosen_site_Å": 3.32, "film's_change": {"furthest_move": "Zn by 0.84 Å", "move_over_0.5_Å": "1 Zn", "bonds_broken": "1 Zn–O"}, "atoms_within_3.5_Å_xyz": "H 0.00 0.00 0.00; Zn -0.35 -1.51 0.62; In 0.93 1.53 0.43; O 2.32 0.52 -0.87; O -1.21 2.16 0.69; O -0.70 -2.37 -1.01; O -1.69 -0.65 2.01; O 0.79 0.71 2.76; Ga -2.33 1.01 1.61; Zn -2.29 1.63 -1.09; O 0.70 -2.28 2.07; O -2.21 0.24 -2.38; O 0.33 -0.47 -3.21", "H's_wavenumbers_cm⁻¹": [1695, 786, 692], "highest_filled_Kohn–Sham_level_with_over_8%_on_H,_where_near_or_over_the_valence_edge_eV": {"r²SCAN": -1.17, "HSE06": -2.15, "DD-PBE0": -3.11, "HISS": -2.97, "HSE06, relaxed": -2.21}, "formation_energy_eV": {"r²SCAN": 0.86, "HSE06": 0.74, "DD-PBE0": 0.32, "HISS": 0.38, "HSE06, relaxed": 0.7}, "of_which_the_images'_correction_in_r²SCAN_eV": 0.11, "to_add_for_a_free_energy_eV": {"for its H, against 0.05 bar of H₂": {"100 °C": 0.31, "250 °C": 0.43}}}, {"charge": "−1", "searched_as": "a hydroxyl beside two trapped electrons", "starting_structures": "96, of which 29 gave electrons to the conduction band, 15 went to another place or bonding and 5 trapped their charge elsewhere in the film", "hydrogen_is": "a hydroxyl", "hydrogen": [{"nearest_O_Å": 0.98, "next_O_Å": 1.81, "between_those_O_Å": 2.56, "nearest_O's_metals": "Ga at 1.87 Å (4 O), Zn at 2.09 Å (5 O), Ga at 2.29 Å (5 O)", "Bader_charge_e": 0.59}], "trapped_electrons": {"of_the_highest_filled_level": "In with 4 O has 22% (and gains 0.68 e), In with 5 O has 13% (and gains 0.38 e)", "closest_of_those_metals": "In–In at 2.84 Å, against 5.28 in the perfect film"}, "from_the_chosen_site_Å": 3.07, "film's_change": {"furthest_move": "In by 2.25 Å", "move_over_0.5_Å": "2 In, 1 Zn, 5 O and 1 Ga", "bonds_broken": "4 In–O, 1 Ga–O and 1 Zn–O", "bonds_made": "4 In–O and 1 Zn–O"}, "atoms_within_3.5_Å_xyz": "H 0.00 0.00 0.00; O 0.32 -0.03 -0.93; O -1.53 0.69 0.69; Ga 1.99 0.81 -0.71; Ga -1.63 1.16 -1.08; O 2.10 0.34 1.06; Zn -1.89 -1.11 1.09; Zn -0.32 -1.86 -1.70; O -1.46 -2.44 -0.22; O -1.86 -0.32 -2.25; O -0.59 -0.60 2.97; In 1.46 -1.29 2.50; Zn -1.32 1.27 2.60; O -0.79 2.79 -1.65; In 0.49 -3.27 0.73", "H's_wavenumbers_cm⁻¹": [3430, 1116, 783], "trapped_electrons'_Kohn–Sham_level_eV": {"r²SCAN": -0.35, "HSE06": -0.93, "DD-PBE0": -1.78, "HISS": -1.39, "HSE06, relaxed": -1.05}, "formation_energy_eV": {"r²SCAN": 0.25, "HSE06": -0.15, "DD-PBE0": -0.6, "HISS": -0.66, "HSE06, relaxed": -0.23}, "of_which_the_images'_correction_in_r²SCAN_eV": 0.1, "relaxed_at_+1,_in_r²SCAN_at_the_lower_cutoff": {"over_the_form_given_at_+1_eV": 0.8, "film's_furthest_atom_from_its_first_place_Å": 1.79}}], "level_(+1/−1)_from_the_conduction_edge_eV": {"r²SCAN": 0.54, "HSE06": 0.24, "DD-PBE0": -0.19, "HISS": -0.19, "HSE06, relaxed": 0.19}, "that_level_with_each_form_at_−1_eV": {"searched as H⁻ on metal": {"r²SCAN": 0.84, "HSE06": 0.69, "DD-PBE0": 0.28, "HISS": 0.33, "HSE06, relaxed": 0.65}, "searched as a hydroxyl beside two trapped electrons": {"r²SCAN": 0.54, "HSE06": 0.24, "DD-PBE0": -0.19, "HISS": -0.19, "HSE06, relaxed": 0.19}}, "stable_charge_at_the_conduction_edge,_before_any_hop": {"r²SCAN": "+1", "HSE06": "+1", "DD-PBE0": "−1", "HISS": "−1", "HSE06, relaxed": "+1"}, "those_methods_agree_on_it": false, "notes": ["In the second form at −1, the film doesn't go back once the defect is undone, but in r²SCAN stays 0.63 eV over where it began."], "note_on_the_runs": "A run of rough relaxations has up to four, with the time of all and the steps of the longest.", "run_times": ["rough r²SCAN relaxations of a search, in our DFT code, 32 runs (168 to 169 atoms): 49 to 579 s each on 8 vCPUs (AMD EPYC).", "relaxations with a learned potential, and not DFT, 2 runs (169 atoms): 8 s each on one shared H100.", "r²SCAN relaxation and single point, in our DFT code, 5 runs (168 to 169 atoms): 228 to 513 s each on 8 vCPUs (AMD EPYC, Intel Xeon).", "single points in HSE06, DD-PBE0, HISS, with the search for lower states, in our DFT code, 3 runs (168 to 169 atoms): 38 to 61 s each on one H200.", "HSE06 relaxation and single point, in our DFT code, 3 runs (168 to 169 atoms): 20 to 35 s each on one H200.", "r²SCAN force constants by finite differences, in our DFT code, 3 runs (169 atoms): 333 to 540 s each on 8 vCPUs (AMD EPYC).", "the molecule H₂ in each method, in our DFT code (2 atoms): 52 s on one H200.", "rough r²SCAN relaxations of a search, in our DFT code, 27 runs (168 to 169 atoms): 134 to 2,810 s each on 4 vCPUs (AMD EPYC, Intel Xeon).", "single points in HSE06, DD-PBE0, HISS, with the search for lower states, in our DFT code (169 atoms): 60 s on one H100.", "HSE06 relaxation and single point, in our DFT code (169 atoms): 44 s on one H100.", "single points in r²SCAN, HSE06, DD-PBE0, HISS, with the search for lower states, in our DFT code (168 atoms): 117 s on one H200.", "single points in HSE06, with the search for lower states, in our DFT code (168 atoms): 37 s on one H200."]}